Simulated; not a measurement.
{"material": "CoSi₂ on Ga₂AsSb(110)", "family": "semiconductors under one contact", "design": {"semiconductor": "Ga2AsSb", "face": "(110)", "contact": "CoSi2"}, "name": "CoSi₂ on Ga₂AsSb(110)", "semiconductor": "Ga2AsSb", "semiconductor_face": "(110)", "contact": "CoSi2", "contact_structure": "fluorite type", "contact_space_group": "Fm-3m", "spin": "none, so any magnetic order is left out", "terminating_element": null, "segregated_element": null, "method": "Periodic cells of alternating semiconductor and contact, each with two interfaces and its own orientation of the contact, which takes the strain. The learned potential PET-MAD chose each cell's endings and arrangement. Our DFT code then relaxed all but the semiconductor's middle in r²SCAN (PAW, 480 eV). A barrier joins r²SCAN's Fermi level to the bulk's HSE06 band edges through the electrostatic potential in that middle, with spin–orbit coupling in the valence edge. It and the interface energy are means of the cell's two interfaces. The interface energy is against the bulk semiconductor and the strained contact, whose strain energy is the learned potential's, at the chemical potentials given, which are in the middle of any range that is left free, and against the pure element for any added atoms. That with no reservoir has each cell at the potentials that favour it least, of those that the two crystals allow with the difference between the two mixed elements held as given. A relaxation has settled once its forces are under 0.12 eV/Å and the next step promises under 0.03 eV, or once they are under 0.35 eV/Å and two steps have gained under 0.03 eV.", "check_against_measurements": {"summary": "The calculated electron barriers were compared with 84 published values, for cleanly laid metals and a few silicides on 16 semiconductors, and their difference between two semiconductors under one contact was 0.42 eV off (root mean square), or 0.38 eV without two partly finished cases. Diamond, SiC, GaN and ZnO were then set aside, as their barriers had been 0.6 to 1.2 eV off in separate checks of changing the contact, and on the other eleven it was 0.30 eV off, against 0.58 eV for predicting none, with barriers that were 0.16 eV too low on average, and nearly 0.4 eV on ZnS, ZnTe and CdTe. The difference between two contacts on one III–V crystal was worse than predicting none, and so was that between two nitrides or other such compounds on Si or Ge. On Ge, counting a later comparison, six of the seven contacts that were calculated under 0.35 eV measure 0.49 to 0.60. The ordered alloys, InAs, GaSb, AlSb, AlP, BP, BAs, BeTe, CdSe, the polar faces of CdS, compound contacts on any of these but Si and Ge, hole barriers, interface energies and the effect of changing the face are unchecked.", "properties": {"electron barrier": {"bar": "missed, with an error in a change of 0.42 eV, against a bar of 0.40 and 1.50 for predicting no change, once two partly finished cases are counted", "least_change_taken_as_resolved": "0.45 eV"}}, "failed": {"a barrier's change between two contacts on one III–V crystal": "an error in a change of 0.22 eV, against a bar of 0.40 and 0.17 for predicting no change", "a barrier's change between two nitrides or other such compounds on Si or Ge": "an error in a change of 0.36 eV, against a bar of 0.40 and 0.26 for predicting no change"}}, "notes": ["arsenic's chemical potential is against its layers as r²SCAN relaxed them, which lie much further apart than in grey arsenic", "every interface is clean and at 0 K; the search lets the outer 3 to 4 Å of each crystal mix, which for a reactive metal can take up most or all of the contact, as that may be only 11 Å thick", "the search is short and can miss the lowest arrangement, and the barriers have no image lowering or band bending", "the k-mesh is shifted to leave out the zone's centre, so states at a band's very edge aren't sampled; a negative barrier means that the Fermi level lies in the band, and its size is rough", "VASP supplied the band edges' small steps from the k-mesh to the true extrema, and the spin–orbit shift", "the two mixed elements' chemical potentials differ as the energies of formation of GaAs and GaSb do, or as nearly as the contact allows", "Ga₂AsSb is an ordered crystal, which stands for the alloy with equal parts", "a parent compound's calculated gap is 0.2 to 0.4 eV too narrow, so this crystal's is probably narrower than the real alloy's"], "caution": "Some of these results are doubtful; see the notes after them.", "electron_barrier_eV": 0.04, "hole_barrier_eV": 0.37, "hse06_band_gap_eV": 0.41, "interface_energy_J_per_m2": 1.29, "interface_energy_with_no_reservoir_J_per_m2": 1.32, "values_are": "means over the cells", "cells_without_a_result": 0, "barrier_standard_error_eV": 0.15, "barrier_standard_error_is": "from these cells' scatter", "chemical_potentials_against_the_elements_eV": {"Ga": -0.2, "As": -0.63, "Sb": -0.2, "Co": -0.62, "Si": -0.31}, "cells": [{"contact_face": "(110)", "contact_strains_percent": [-3.8, -3.8], "area_angstrom2": 74.0, "formula": "As18Co28Ga39Sb21Si56", "electron_barrier_eV": 0.19, "hole_barrier_eV": 0.22, "interface_energy_J_per_m2": 1.36, "rough_electron_barriers_at_the_semiconductors_upper_and_lower_faces_from_the_field_in_its_middle_eV": [0.36, 0.03], "k_mesh": [4, 4, 1], "largest_force_eV_per_angstrom": 0.111, "relaxation_settled": true, "thickest_mixed_layer_angstrom": 0.0, "contact_atoms": 84, "contact_atoms_over_3.6_angstrom_from_the_semiconductors": 60, "structure_from_the_learned_potential": {"lattice_angstrom": [[4.176, 5.905, 0.0], [-8.351, 5.905, 0.0], [4.686, -1.918, 40.892]], "species": ["Co", "Si", "Co", "Si", "Si", "Si", "Co", "Si", "Si", "Si", "Si", "Co", "Si", "Si", "Si", "Si", "Si", "Si", "Si", "Co", "Si", "Co", "Co", "Co", "Ga", "Sb", "Ga", "Ga", "Sb", "Sb", "As", "Ga", "As", "As", "Ga", "Ga", "Ga", "Ga", "Ga", "Sb", "Sb", "Sb", "As", "Ga", "As", "Ga", "As", "Ga", "Ga", "Sb", "Ga", "Sb", "Ga", "Sb", "As", "Ga", "As", "Ga", "As", "Ga", "Ga", "Sb", "Ga", "Sb", "Ga", "Sb", "As", "Ga", "As", "Ga", "As", "Ga", "Ga", "Sb", "Ga", "Sb", "Ga", "Sb", "As", "As", "As", "Ga", "Ga", "Ga", "Ga", "Ga", "Ga", "Sb", "Sb", "Sb", "Ga", "As", "As", "As", "Ga", "Ga", "Sb", "Sb", "Ga", "Ga", "Sb", "Ga", "Co", "Co", "Co", "Co", "Si", "Si", "Si", "Si", "Si", "Si", "Si", "Si", "Co", "Si", "Si", "Si", "Si", "Co", "Si", "Si", "Si", "Si", "Co", "Co", "Co", "Co", "Co", "Co", "Si", "Si", "Si", "Si", "Si", "Si", "Si", "Si", "Co", "Co", "Co", "Co", "Si", "Si", "Si", "Si", "Si", "Si", "Si", "Si", "Co", "Co", "Co", "Co", "Si", "Si", "Si", "Si", "Si", "Si", "Si", "Si"], "cartesian_positions_angstrom": [[-1.004, 9.571, -15.599], [-3.059, 4.382, -15.576], [-3.102, 6.623, -15.58], [-5.22, 5.901, -15.562], [-3.118, 8.857, -15.541], [-0.988, 7.342, -15.513], [3.16, 6.614, -15.443], [-1.045, 2.967, -15.451], [-5.12, 10.272, -15.444], [1.017, 5.914, -15.427], [-7.222, 7.341, -15.438], [1.09, 3.682, -15.306], [-4.129, 7.314, -13.732], [0.008, 8.901, -13.729], [-1.984, 10.293, -13.725], [-2.124, 5.877, -13.729], [2.079, 7.361, -13.631], [-4.114, 11.774, -13.61], [0.006, 4.453, -13.475], [-2.122, 3.724, -13.488], [-6.192, 8.829, -13.462], [-4.02, 9.497, -13.418], [-6.133, 6.535, -13.429], [-0.123, 6.728, -13.337], [-4.133, 5.13, -12.131], [-2.122, 8.104, -12.001], [-5.173, 10.554, -11.61], [-1.11, 2.675, -11.633], [-7.098, 7.47, -11.332], [1.026, 6.148, -11.146], [-4.177, 4.535, -9.616], [-2.189, 3.036, -9.499], [-0.006, 4.448, -9.242], [-4.206, 10.279, -9.338], [-2.057, 9.056, -9.418], [-6.299, 8.933, -9.222], [-4.142, 5.788, -7.364], [-4.229, 11.716, -7.284], [0.031, 5.843, -7.234], [-2.061, 7.398, -7.374], [2.081, 7.443, -7.347], [-6.267, 7.291, -7.242], [-4.176, 4.429, -5.22], [-2.088, 8.96, -5.22], [-4.176, 10.334, -5.22], [2.088, 3.055, -5.22], [0.0, 4.429, -5.22], [-2.088, 3.055, -5.22], [-4.176, 5.803, -3.132], [-2.088, 7.381, -3.132], [-4.176, 11.708, -3.132], [-6.264, 7.381, -3.132], [0.0, 5.803, -3.132], [2.088, 7.381, -3.132], [-4.176, 4.429, -1.044], [-2.088, 8.96, -1.044], [-4.176, 10.334, -1.044], [2.088, 3.055, -1.044], [0.0, 4.429, -1.044], [-2.088, 3.055, -1.044], [-4.176, 5.803, 1.044], [-2.088, 7.381, 1.044], [-4.176, 11.708, 1.044], [-6.264, 7.381, 1.044], [0.0, 5.803, 1.044], [2.088, 7.381, 1.044], [-4.176, 4.429, 3.132], [-2.088, 8.96, 3.132], [-4.176, 10.334, 3.132], [2.088, 3.055, 3.132], [0.0, 4.429, 3.132], [-2.088, 3.055, 3.132], [-4.176, 5.803, 5.22], [-2.088, 7.381, 5.22], [-4.176, 11.708, 5.22], [-6.264, 7.381, 5.22], [0.0, 5.803, 5.22], [2.088, 7.381, 5.22], [-4.17, 10.321, 7.286], [-4.159, 4.421, 7.284], [-0.019, 4.425, 7.297], [-6.266, 8.962, 7.302], [-2.09, 3.041, 7.308], [-2.077, 8.941, 7.364], [-4.172, 11.715, 9.341], [-0.089, 5.866, 9.335], [-4.102, 5.762, 9.374], [-6.216, 7.318, 9.338], [2.062, 7.332, 9.377], [-2.114, 7.475, 9.572], [-6.235, 9.073, 11.242], [-0.057, 4.387, 11.324], [-4.137, 10.358, 11.42], [-4.124, 4.538, 11.491], [-2.199, 3.015, 11.446], [-1.984, 9.066, 11.765], [1.724, 7.118, 13.509], [-6.887, 7.976, 13.542], [-4.394, 11.523, 13.591], [-0.303, 4.057, 13.776], [-3.552, 6.151, 14.017], [-1.678, 8.992, 14.257], [-1.658, 4.795, 15.561], [0.436, 7.702, 15.621], [-3.588, 10.537, 15.629], [-5.587, 7.56, 15.651], [-1.59, 2.529, 15.676], [2.635, 3.94, 15.693], [0.526, 5.459, 15.731], [-5.68, 5.339, 15.838], [-3.697, 3.972, 15.849], [-7.729, 6.834, 15.842], [-1.595, 6.974, 15.942], [-3.566, 8.365, 15.958], [-0.508, 1.769, 17.531], [1.542, 6.951, 17.608], [-0.559, 4.016, 17.605], [3.705, 5.392, 17.643], [-6.696, 8.357, 17.627], [1.578, 4.691, 17.576], [-2.574, 5.411, 17.696], [-4.699, 6.91, 17.709], [-2.629, 9.886, 17.736], [-0.467, 8.357, 17.726], [-4.681, 4.678, 17.747], [-2.584, 7.645, 17.849], [-1.532, 4.691, 19.577], [-5.736, 7.658, 19.58], [0.575, 7.628, 19.589], [-3.662, 10.628, 19.611], [-3.652, 3.97, 19.658], [0.501, 1.046, 19.542], [-1.555, 6.93, 19.717], [2.587, 3.986, 19.564], [-3.612, 8.382, 19.713], [0.584, 5.402, 19.561], [-5.701, 5.416, 19.655], [-1.499, 2.461, 19.549], [-0.495, 1.756, 21.478], [-4.679, 4.693, 21.557], [1.587, 4.698, 21.491], [-2.584, 7.659, 21.628], [1.564, 6.937, 21.535], [-2.624, 9.897, 21.555], [-0.535, 3.993, 21.527], [-4.702, 6.931, 21.526], [-2.56, 5.417, 21.53], [1.629, 2.461, 21.526], [-0.458, 8.365, 21.538], [3.706, 5.422, 21.552], [-3.618, 10.598, 23.516], [0.532, 7.664, 23.482], [-5.683, 7.639, 23.463], [-1.57, 4.73, 23.48], [2.611, 3.977, 23.398], [-1.579, 6.957, 23.552], [0.535, 1.032, 23.388], [-3.671, 3.99, 23.486], [-1.519, 2.48, 23.39], [-5.677, 5.411, 23.48], [0.566, 5.425, 23.395], [-3.579, 8.367, 23.55]]}, "structure_relaxed_in_r2scan": {"lattice_angstrom": [[4.176, 5.905, 0.0], [-8.351, 5.905, 0.0], [4.691, -1.917, 40.871]], "species": ["Co", "Si", "Co", "Si", "Si", "Si", "Co", "Si", "Si", "Si", "Si", "Co", "Si", "Si", "Si", "Si", "Si", "Si", "Si", "Co", "Si", "Co", "Co", "Co", "Ga", "Sb", "Ga", "Ga", "Sb", "Sb", "As", "Ga", "As", "As", "Ga", "Ga", "Ga", "Ga", "Ga", "Sb", "Sb", "Sb", "As", "Ga", "As", "Ga", "As", "Ga", "Ga", "Sb", "Ga", "Sb", "Ga", "Sb", "As", "Ga", "As", "Ga", "As", "Ga", "Ga", "Sb", "Ga", "Sb", "Ga", "Sb", "As", "Ga", "As", "Ga", "As", "Ga", "Ga", "Sb", "Ga", "Sb", "Ga", "Sb", "As", "As", "As", "Ga", "Ga", "Ga", "Ga", "Ga", "Ga", "Sb", "Sb", "Sb", "Ga", "As", "As", "As", "Ga", "Ga", "Sb", "Sb", "Ga", "Ga", "Sb", "Ga", "Co", "Co", "Co", "Co", "Si", "Si", "Si", "Si", "Si", "Si", "Si", "Si", "Co", "Si", "Si", "Si", "Si", "Co", "Si", "Si", "Si", "Si", "Co", "Co", "Co", "Co", "Co", "Co", "Si", "Si", "Si", "Si", "Si", "Si", "Si", "Si", "Co", "Co", "Co", "Co", "Si", "Si", "Si", "Si", "Si", "Si", "Si", "Si", "Co", "Co", "Co", "Co", "Si", "Si", "Si", "Si", "Si", "Si", "Si", "Si"], "cartesian_positions_angstrom": [[-1.014, 9.57, -15.588], [-3.065, 4.371, -15.575], [-3.105, 6.617, -15.564], [-5.231, 5.903, -15.563], [-3.13, 8.858, -15.549], [-0.99, 7.336, -15.519], [3.157, 6.61, -15.427], [-1.06, 2.962, -15.448], [-5.131, 10.27, -15.45], [0.998, 5.911, -15.404], [-7.225, 7.332, -15.423], [1.076, 3.677, -15.257], [-4.135, 7.332, -13.736], [-0.013, 8.892, -13.723], [-1.989, 10.284, -13.723], [-2.134, 5.865, -13.718], [2.084, 7.35, -13.631], [-4.131, 11.785, -13.606], [-0.005, 4.441, -13.438], [-2.144, 3.703, -13.467], [-6.189, 8.824, -13.451], [-4.037, 9.526, -13.419], [-6.135, 6.524, -13.423], [-0.12, 6.717, -13.351], [-4.166, 5.148, -12.147], [-2.133, 8.083, -11.992], [-5.193, 10.555, -11.607], [-1.08, 2.631, -11.644], [-7.067, 7.471, -11.301], [0.984, 6.074, -11.14], [-4.183, 4.543, -9.59], [-2.179, 3.068, -9.552], [0.012, 4.447, -9.169], [-4.188, 10.272, -9.341], [-2.039, 9.037, -9.422], [-6.288, 8.949, -9.196], [-4.132, 5.786, -7.359], [-4.226, 11.708, -7.29], [0.058, 5.872, -7.204], [-2.058, 7.399, -7.36], [2.107, 7.472, -7.374], [-6.258, 7.285, -7.231], [-4.176, 4.429, -5.22], [-2.088, 8.96, -5.22], [-4.176, 10.334, -5.22], [2.088, 3.055, -5.22], [0.0, 4.429, -5.22], [-2.088, 3.055, -5.22], [-4.176, 5.803, -3.132], [-2.088, 7.381, -3.132], [-4.176, 11.708, -3.132], [-6.264, 7.381, -3.132], [0.0, 5.803, -3.132], [2.088, 7.381, -3.132], [-4.176, 4.429, -1.044], [-2.088, 8.96, -1.044], [-4.176, 10.334, -1.044], [2.088, 3.055, -1.044], [0.0, 4.429, -1.044], [-2.088, 3.055, -1.044], [-4.176, 5.803, 1.044], [-2.088, 7.381, 1.044], [-4.176, 11.708, 1.044], [-6.264, 7.381, 1.044], [0.0, 5.803, 1.044], [2.088, 7.381, 1.044], [-4.176, 4.429, 3.132], [-2.088, 8.96, 3.132], [-4.176, 10.334, 3.132], [2.088, 3.055, 3.132], [0.0, 4.429, 3.132], [-2.088, 3.055, 3.132], [-4.176, 5.803, 5.22], [-2.088, 7.381, 5.22], [-4.176, 11.708, 5.22], [-6.264, 7.381, 5.22], [0.0, 5.803, 5.22], [2.088, 7.381, 5.22], [-4.17, 10.325, 7.285], [-4.158, 4.428, 7.281], [-0.025, 4.429, 7.293], [-6.27, 8.97, 7.306], [-2.096, 3.042, 7.311], [-2.079, 8.95, 7.372], [-4.166, 11.713, 9.346], [-0.105, 5.872, 9.32], [-4.091, 5.788, 9.36], [-6.214, 7.321, 9.335], [2.06, 7.319, 9.364], [-2.114, 7.497, 9.579], [-6.217, 9.082, 11.236], [-0.057, 4.372, 11.296], [-4.116, 10.362, 11.424], [-4.136, 4.512, 11.439], [-2.196, 3.016, 11.418], [-1.982, 9.039, 11.812], [1.711, 7.142, 13.503], [-6.9, 8.062, 13.585], [-4.461, 11.487, 13.614], [-0.337, 4.113, 13.757], [-3.541, 6.159, 14.001], [-1.677, 8.98, 14.29], [-1.665, 4.809, 15.561], [0.4, 7.733, 15.628], [-3.562, 10.513, 15.619], [-5.571, 7.54, 15.662], [-1.613, 2.545, 15.656], [2.675, 3.91, 15.664], [0.49, 5.496, 15.719], [-5.668, 5.338, 15.855], [-3.695, 3.991, 15.858], [-7.704, 6.8, 15.81], [-1.608, 6.974, 15.958], [-3.561, 8.353, 15.976], [-0.5, 1.757, 17.46], [1.539, 6.952, 17.578], [-0.562, 4.008, 17.593], [3.709, 5.384, 17.627], [-6.69, 8.349, 17.604], [1.581, 4.687, 17.479], [-2.568, 5.414, 17.717], [-4.693, 6.911, 17.737], [-2.626, 9.884, 17.755], [-0.465, 8.361, 17.737], [-4.676, 4.683, 17.754], [-2.578, 7.648, 17.854], [-1.519, 4.674, 19.572], [-5.748, 7.664, 19.575], [0.593, 7.616, 19.57], [-3.676, 10.631, 19.607], [-3.649, 3.966, 19.66], [0.496, 1.044, 19.508], [-1.552, 6.919, 19.718], [2.58, 3.981, 19.516], [-3.614, 8.381, 19.715], [0.587, 5.394, 19.508], [-5.707, 5.416, 19.658], [-1.49, 2.451, 19.513], [-0.495, 1.75, 21.444], [-4.682, 4.688, 21.557], [1.588, 4.694, 21.448], [-2.579, 7.648, 21.64], [1.562, 6.933, 21.533], [-2.632, 9.89, 21.542], [-0.536, 3.988, 21.526], [-4.706, 6.929, 21.513], [-2.561, 5.407, 21.513], [1.627, 2.455, 21.527], [-0.453, 8.358, 21.517], [3.709, 5.416, 21.558], [-3.619, 10.586, 23.505], [0.524, 7.655, 23.466], [-5.685, 7.632, 23.456], [-1.573, 4.728, 23.472], [2.602, 3.973, 23.378], [-1.59, 6.953, 23.568], [0.528, 1.028, 23.375], [-3.675, 3.985, 23.485], [-1.524, 2.473, 23.371], [-5.683, 5.403, 23.478], [0.566, 5.414, 23.378], [-3.583, 8.358, 23.556]]}}, {"contact_face": "(111)", "contact_strains_percent": [6.9, -5.7], "area_angstrom2": 98.6, "formula": "As24Co41Ga52Sb28Si80", "electron_barrier_eV": -0.11, "hole_barrier_eV": 0.52, "interface_energy_J_per_m2": 1.22, "k_mesh": [4, 2, 1], "largest_force_eV_per_angstrom": 0.076, "relaxation_settled": true, "thickest_mixed_layer_angstrom": 0.0, "contact_atoms": 121, "contact_atoms_over_3.6_angstrom_from_the_semiconductors": 85, "structure_from_the_learned_potential": {"lattice_angstrom": [[4.176, 5.905, 0.0], [-12.527, 5.905, 0.0], [6.139, -1.181, 42.292]], "species": ["Si", "Si", "Si", "Si", "Si", "Si", "Si", "Si", "Si", "Si", "Si", "Si", "Si", "Si", "Si", "Si", "Co", "Co", "Co", "Co", "Co", "Co", "Co", "Co", "Si", "Si", "Si", "Si", "Si", "Si", "Si", "Si", "Co", "Ga", "Ga", "Ga", "Ga", "Sb", "Sb", "Sb", "Sb", "As", "Ga", "As", "As", "As", "Ga", "Ga", "Ga", "Ga", "Ga", "Ga", "Ga", "Sb", "Sb", "Sb", "Sb", "As", "Ga", "As", "Ga", "As", "Ga", "As", "Ga", "Ga", "Sb", "Ga", "Sb", "Ga", "Sb", "Ga", "Sb", "As", "Ga", "As", "Ga", "As", "Ga", "As", "Ga", "Ga", "Sb", "Ga", "Sb", "Ga", "Sb", "Ga", "Sb", "As", "Ga", "As", "Ga", "As", "Ga", "As", "Ga", "Ga", "Sb", "Ga", "Sb", "Ga", "Sb", "Ga", "Sb", "As", "As", "As", "As", "Ga", "Ga", "Ga", "Ga", "Ga", "Ga", "Ga", "Ga", "Sb", "Sb", "Sb", "Sb", "Ga", "Ga", "As", "As", "As", "Ga", "As", "Ga", "Sb", "Sb", "Ga", "Sb", "Sb", "Ga", "Ga", "Ga", "Si", "Si", "Si", "Si", "Si", "Si", "Si", "Si", "Co", "Co", "Co", "Co", "Co", "Co", "Co", "Co", "Si", "Si", "Si", "Si", "Si", "Si", "Si", "Si", "Si", "Si", "Si", "Si", "Si", "Si", "Si", "Si", "Co", "Co", "Co", "Co", "Co", "Co", "Co", "Co", "Si", "Si", "Si", "Si", "Si", "Si", "Si", "Si", "Si", "Si", "Si", "Si", "Si", "Si", "Si", "Si", "Co", "Co", "Co", "Co", "Co", "Co", "Co", "Co", "Si", "Si", "Si", "Si", "Si", "Si", "Si", "Si", "Si", "Si", "Si", "Si", "Si", "Si", "Si", "Si", "Co", "Co", "Co", "Co", "Co", "Co", "Co", "Co"], "cartesian_positions_angstrom": [[-8.876, 10.2, -16.274], [-3.675, 5.769, -16.25], [-0.017, 5.028, -16.24], [-7.307, 6.496, -16.257], [-10.994, 7.278, -16.236], [-5.23, 9.478, -16.194], [-2.109, 2.078, -16.21], [-1.58, 8.711, -16.183], [-8.988, 7.993, -14.868], [1.96, 5.718, -14.778], [-6.903, 10.956, -14.766], [-1.719, 6.451, -14.755], [-5.346, 7.233, -14.753], [-0.125, 2.824, -14.742], [-7.402, 4.267, -14.729], [-3.772, 3.54, -14.728], [-3.713, 5.781, -13.939], [-0.016, 5.016, -13.905], [-8.855, 10.188, -13.922], [-7.307, 6.516, -13.938], [-10.964, 7.289, -13.901], [-2.086, 2.057, -13.862], [-1.567, 8.711, -13.819], [-5.159, 9.482, -13.766], [-7.138, 8.79, -13.387], [-9.278, 5.772, -13.334], [0.104, 7.218, -13.335], [-0.376, 0.602, -13.349], [-5.639, 5.049, -13.255], [-3.584, 7.978, -13.246], [-1.991, 4.292, -13.218], [1.669, 3.575, -13.211], [-8.972, 7.921, -12.573], [0.41, 5.144, -11.582], [-3.31, 5.629, -11.588], [-9.126, 10.503, -11.58], [-5.41, 9.834, -11.406], [-1.688, 7.776, -11.389], [-2.071, 1.399, -11.399], [-7.067, 6.615, -11.297], [-10.876, 6.732, -11.297], [-8.009, 4.755, -9.595], [-6.625, 8.695, -9.647], [-3.943, 4.654, -9.391], [-0.026, 4.348, -9.327], [-8.666, 10.02, -9.261], [-6.024, 3.393, -9.325], [-2.086, 3.078, -9.335], [-10.695, 8.655, -9.336], [-8.438, 11.6, -7.314], [-8.297, 5.827, -7.297], [-0.016, 5.826, -7.285], [-4.097, 5.921, -7.255], [-2.025, 7.511, -7.372], [-6.223, 7.443, -7.365], [-2.093, 1.45, -7.302], [-10.504, 7.204, -7.224], [-8.351, 4.429, -5.22], [-6.264, 8.96, -5.22], [-4.176, 4.429, -5.22], [-6.264, 3.055, -5.22], [-8.351, 10.334, -5.22], [2.088, 3.055, -5.22], [0.0, 4.429, -5.22], [-2.088, 3.055, -5.22], [-8.351, 5.803, -3.132], [-6.264, 7.381, -3.132], [-4.176, 5.803, -3.132], [-2.088, 7.381, -3.132], [-8.351, 11.708, -3.132], [-10.439, 7.381, -3.132], [0.0, 5.803, -3.132], [-2.088, 1.476, -3.132], [-8.351, 4.429, -1.044], [-6.264, 8.96, -1.044], [-4.176, 4.429, -1.044], [-6.264, 3.055, -1.044], [-8.351, 10.334, -1.044], [2.088, 3.055, -1.044], [0.0, 4.429, -1.044], [-2.088, 3.055, -1.044], [-8.351, 5.803, 1.044], [-6.264, 7.381, 1.044], [-4.176, 5.803, 1.044], [-2.088, 7.381, 1.044], [-8.351, 11.708, 1.044], [-10.439, 7.381, 1.044], [0.0, 5.803, 1.044], [-2.088, 1.476, 1.044], [-8.351, 4.429, 3.132], [-6.264, 8.96, 3.132], [-4.176, 4.429, 3.132], [-6.264, 3.055, 3.132], [-8.351, 10.334, 3.132], [2.088, 3.055, 3.132], [0.0, 4.429, 3.132], [-2.088, 3.055, 3.132], [-8.351, 5.803, 5.22], [-6.264, 7.381, 5.22], [-4.176, 5.803, 5.22], [-2.088, 7.381, 5.22], [-8.351, 11.708, 5.22], [-10.439, 7.381, 5.22], [0.0, 5.803, 5.22], [-2.088, 1.476, 5.22], [-4.231, 4.342, 7.273], [0.017, 4.424, 7.299], [-8.312, 10.382, 7.321], [-8.364, 4.42, 7.318], [-10.399, 9.006, 7.272], [-6.261, 8.953, 7.307], [-2.086, 3.066, 7.312], [-2.144, 8.883, 7.338], [-8.282, 11.89, 9.323], [-8.386, 5.844, 9.356], [0.096, 5.805, 9.357], [-4.245, 5.614, 9.369], [-2.154, 7.158, 9.363], [-6.251, 7.319, 9.392], [-10.37, 7.547, 9.436], [-2.062, 1.556, 9.462], [2.288, 3.492, 11.34], [-6.277, 9.007, 11.376], [-4.436, 4.035, 11.376], [-8.387, 4.353, 11.386], [-8.128, 10.598, 11.421], [-2.336, 8.689, 11.434], [0.243, 4.742, 11.638], [-2.849, 2.256, 11.883], [-0.682, 2.666, 13.377], [-9.929, 7.81, 13.479], [0.788, 6.363, 13.486], [-2.861, 7.0, 13.512], [-6.662, 7.492, 13.528], [-7.824, 11.783, 13.585], [-8.284, 5.283, 13.618], [-4.525, 4.841, 13.629], [-0.6, 7.52, 15.284], [-1.137, 0.814, 15.33], [-6.289, 5.288, 15.353], [-4.233, 8.281, 15.362], [0.973, 3.825, 15.365], [-7.917, 9.005, 15.398], [-2.656, 4.557, 15.423], [-9.997, 5.977, 15.454], [1.072, 6.002, 15.866], [-8.293, 4.583, 15.911], [-4.637, 3.813, 15.897], [-1.02, 3.082, 15.905], [-7.798, 11.177, 15.934], [-9.914, 8.253, 15.954], [-6.212, 7.526, 16.009], [-2.534, 6.79, 16.069], [-2.972, 2.342, 16.776], [-2.431, 9.034, 16.814], [-0.86, 5.326, 16.812], [2.766, 4.568, 16.815], [0.645, 1.621, 16.818], [-6.087, 9.736, 16.833], [-4.529, 6.078, 16.838], [-8.197, 6.831, 16.849], [-4.617, 3.817, 18.254], [-0.994, 3.096, 18.266], [1.11, 6.034, 18.253], [-8.285, 4.577, 18.287], [-7.771, 11.2, 18.289], [-9.881, 8.26, 18.299], [-6.207, 7.514, 18.327], [-2.557, 6.796, 18.342], [-2.974, 2.341, 19.04], [-0.871, 5.315, 19.076], [-4.549, 6.024, 19.087], [-8.216, 6.801, 19.092], [0.658, 1.62, 19.071], [-2.44, 9.05, 19.081], [-6.097, 9.751, 19.086], [2.76, 4.582, 19.071], [0.769, 3.843, 19.891], [-1.327, 0.89, 19.888], [-0.792, 7.557, 19.889], [-4.427, 8.271, 19.878], [-8.104, 9.026, 19.887], [-2.869, 4.571, 19.872], [-6.558, 5.353, 19.91], [-10.207, 6.071, 19.899], [-2.985, 2.338, 21.354], [-0.917, 5.319, 21.381], [-4.565, 6.027, 21.38], [-8.234, 6.789, 21.391], [0.644, 1.62, 21.378], [-2.483, 9.012, 21.384], [-6.137, 9.731, 21.384], [2.734, 4.567, 21.378], [-2.903, 4.548, 22.161], [-0.812, 7.555, 22.171], [-4.475, 8.256, 22.165], [-8.139, 9.013, 22.181], [0.74, 3.847, 22.188], [-6.567, 5.331, 22.191], [-10.226, 6.054, 22.182], [-1.343, 0.88, 22.176], [0.834, 6.078, 22.98], [-1.247, 3.099, 22.981], [-4.91, 3.871, 22.982], [-8.56, 4.587, 22.967], [-8.041, 11.232, 22.981], [-2.8, 6.792, 22.935], [-6.481, 7.556, 22.977], [-10.134, 8.28, 22.985], [-2.918, 4.548, 24.446], [-0.85, 7.544, 24.465], [-4.515, 8.254, 24.45], [-8.176, 8.999, 24.473], [0.704, 3.842, 24.477], [-6.593, 5.313, 24.469], [-10.242, 6.038, 24.468], [-1.358, 0.87, 24.466], [-2.848, 6.775, 25.228], [-4.912, 3.859, 25.289], [-8.582, 4.568, 25.267], [-8.061, 11.223, 25.286], [0.808, 6.096, 25.286], [-6.511, 7.536, 25.281], [-10.164, 8.255, 25.292], [-1.273, 3.081, 25.3]]}, "structure_relaxed_in_r2scan": {"lattice_angstrom": [[4.176, 5.905, 0.0], [-12.527, 5.905, 0.0], [6.08, -1.171, 42.276]], "species": ["Si", "Si", "Si", "Si", "Si", "Si", "Si", "Si", "Si", "Si", "Si", "Si", "Si", "Si", "Si", "Si", "Co", "Co", "Co", "Co", "Co", "Co", "Co", "Co", "Si", "Si", "Si", "Si", "Si", "Si", "Si", "Si", "Co", "Ga", "Ga", "Ga", "Ga", "Sb", "Sb", "Sb", "Sb", "As", "Ga", "As", "As", "As", "Ga", "Ga", "Ga", "Ga", "Ga", "Ga", "Ga", "Sb", "Sb", "Sb", "Sb", "As", "Ga", "As", "Ga", "As", "Ga", "As", "Ga", "Ga", "Sb", "Ga", "Sb", "Ga", "Sb", "Ga", "Sb", "As", "Ga", "As", "Ga", "As", "Ga", "As", "Ga", "Ga", "Sb", "Ga", "Sb", "Ga", "Sb", "Ga", "Sb", "As", "Ga", "As", "Ga", "As", "Ga", "As", "Ga", "Ga", "Sb", "Ga", "Sb", "Ga", "Sb", "Ga", "Sb", "As", "As", "As", "As", "Ga", "Ga", "Ga", "Ga", "Ga", "Ga", "Ga", "Ga", "Sb", "Sb", "Sb", "Sb", "Ga", "Ga", "As", "As", "As", "Ga", "As", "Ga", "Sb", "Sb", "Ga", "Sb", "Sb", "Ga", "Ga", "Ga", "Si", "Si", "Si", "Si", "Si", "Si", "Si", "Si", "Co", "Co", "Co", "Co", "Co", "Co", "Co", "Co", "Si", "Si", "Si", "Si", "Si", "Si", "Si", "Si", "Si", "Si", "Si", "Si", "Si", "Si", "Si", "Si", "Co", "Co", "Co", "Co", "Co", "Co", "Co", "Co", "Si", "Si", "Si", "Si", "Si", "Si", "Si", "Si", "Si", "Si", "Si", "Si", "Si", "Si", "Si", "Si", "Co", "Co", "Co", "Co", "Co", "Co", "Co", "Co", "Si", "Si", "Si", "Si", "Si", "Si", "Si", "Si", "Si", "Si", "Si", "Si", "Si", "Si", "Si", "Si", "Co", "Co", "Co", "Co", "Co", "Co", "Co", "Co"], "cartesian_positions_angstrom": [[-8.862, 10.19, -16.267], [-3.654, 5.751, -16.239], [0.009, 5.004, -16.236], [-7.297, 6.493, -16.228], [-10.967, 7.251, -16.237], [-5.2, 9.461, -16.191], [-2.084, 2.059, -16.208], [-1.549, 8.696, -16.188], [-8.994, 7.99, -14.841], [1.96, 5.725, -14.778], [-6.888, 10.954, -14.762], [-1.713, 6.448, -14.761], [-5.343, 7.237, -14.741], [-0.114, 2.81, -14.745], [-7.394, 4.266, -14.722], [-3.757, 3.547, -14.721], [-3.709, 5.78, -13.933], [-0.02, 5.002, -13.906], [-8.86, 10.182, -13.944], [-7.306, 6.518, -13.896], [-10.97, 7.278, -13.89], [-2.089, 2.058, -13.869], [-1.564, 8.694, -13.83], [-5.172, 9.482, -13.765], [-7.148, 8.789, -13.369], [-9.278, 5.781, -13.312], [0.101, 7.201, -13.333], [-0.387, 0.581, -13.347], [-5.628, 5.028, -13.264], [-3.593, 7.983, -13.238], [-1.99, 4.276, -13.19], [1.675, 3.56, -13.224], [-8.989, 7.954, -12.527], [0.414, 5.118, -11.587], [-3.326, 5.605, -11.58], [-9.08, 10.427, -11.59], [-5.44, 9.855, -11.418], [-1.707, 7.769, -11.381], [-2.064, 1.393, -11.392], [-7.057, 6.628, -11.265], [-10.905, 6.749, -11.293], [-8.02, 4.737, -9.59], [-6.658, 8.738, -9.666], [-3.951, 4.667, -9.358], [-0.038, 4.356, -9.309], [-8.69, 10.035, -9.235], [-6.024, 3.409, -9.327], [-2.101, 3.094, -9.34], [-10.713, 8.665, -9.314], [-8.44, 11.612, -7.308], [-8.281, 5.822, -7.316], [-0.011, 5.829, -7.281], [-4.099, 5.936, -7.246], [-2.016, 7.522, -7.374], [-6.222, 7.47, -7.382], [-2.089, 1.466, -7.303], [-10.492, 7.204, -7.212], [-8.351, 4.429, -5.22], [-6.264, 8.96, -5.22], [-4.176, 4.429, -5.22], [-6.264, 3.055, -5.22], [-8.351, 10.334, -5.22], [2.088, 3.055, -5.22], [0.0, 4.429, -5.22], [-2.088, 3.055, -5.22], [-8.351, 5.803, -3.132], [-6.264, 7.381, -3.132], [-4.176, 5.803, -3.132], [-2.088, 7.381, -3.132], [-8.351, 11.708, -3.132], [-10.439, 7.381, -3.132], [0.0, 5.803, -3.132], [-2.088, 1.476, -3.132], [-8.351, 4.429, -1.044], [-6.264, 8.96, -1.044], [-4.176, 4.429, -1.044], [-6.264, 3.055, -1.044], [-8.351, 10.334, -1.044], [2.088, 3.055, -1.044], [0.0, 4.429, -1.044], [-2.088, 3.055, -1.044], [-8.351, 5.803, 1.044], [-6.264, 7.381, 1.044], [-4.176, 5.803, 1.044], [-2.088, 7.381, 1.044], [-8.351, 11.708, 1.044], [-10.439, 7.381, 1.044], [0.0, 5.803, 1.044], [-2.088, 1.476, 1.044], [-8.351, 4.429, 3.132], [-6.264, 8.96, 3.132], [-4.176, 4.429, 3.132], [-6.264, 3.055, 3.132], [-8.351, 10.334, 3.132], [2.088, 3.055, 3.132], [0.0, 4.429, 3.132], [-2.088, 3.055, 3.132], [-8.351, 5.803, 5.22], [-6.264, 7.381, 5.22], [-4.176, 5.803, 5.22], [-2.088, 7.381, 5.22], [-8.351, 11.708, 5.22], [-10.439, 7.381, 5.22], [0.0, 5.803, 5.22], [-2.088, 1.476, 5.22], [-4.225, 4.35, 7.264], [0.032, 4.437, 7.279], [-8.304, 10.391, 7.314], [-8.359, 4.425, 7.305], [-10.39, 9.007, 7.282], [-6.26, 8.953, 7.316], [-2.07, 3.076, 7.327], [-2.142, 8.887, 7.346], [-8.274, 11.907, 9.316], [-8.36, 5.844, 9.348], [0.138, 5.822, 9.346], [-4.219, 5.622, 9.37], [-2.119, 7.168, 9.352], [-6.224, 7.333, 9.395], [-10.345, 7.55, 9.438], [-2.039, 1.592, 9.481], [2.309, 3.494, 11.344], [-6.257, 9.04, 11.362], [-4.436, 4.059, 11.356], [-8.364, 4.373, 11.36], [-8.116, 10.607, 11.396], [-2.329, 8.703, 11.422], [0.257, 4.715, 11.581], [-2.913, 2.237, 11.919], [-0.724, 2.668, 13.395], [-9.987, 7.847, 13.497], [0.788, 6.286, 13.471], [-2.798, 6.996, 13.492], [-6.664, 7.569, 13.512], [-7.875, 11.763, 13.596], [-8.211, 5.306, 13.609], [-4.476, 4.82, 13.638], [-0.59, 7.508, 15.31], [-1.13, 0.81, 15.353], [-6.24, 5.262, 15.331], [-4.209, 8.271, 15.341], [1.004, 3.794, 15.344], [-7.898, 9.009, 15.356], [-2.605, 4.522, 15.372], [-9.971, 5.986, 15.451], [1.066, 5.981, 15.853], [-8.276, 4.589, 15.9], [-4.596, 3.795, 15.92], [-0.981, 3.065, 15.942], [-7.775, 11.176, 15.932], [-9.886, 8.25, 15.981], [-6.192, 7.514, 15.996], [-2.533, 6.791, 16.068], [-2.96, 2.322, 16.785], [-2.418, 9.02, 16.81], [-0.871, 5.316, 16.821], [2.773, 4.558, 16.81], [0.663, 1.596, 16.836], [-6.074, 9.713, 16.818], [-4.521, 6.064, 16.843], [-8.176, 6.823, 16.852], [-4.635, 3.831, 18.269], [-0.991, 3.089, 18.282], [1.099, 6.032, 18.248], [-8.29, 4.58, 18.273], [-7.771, 11.196, 18.286], [-9.878, 8.254, 18.309], [-6.201, 7.516, 18.316], [-2.551, 6.794, 18.332], [-2.976, 2.326, 19.043], [-0.874, 5.299, 19.082], [-4.531, 6.027, 19.092], [-8.193, 6.78, 19.094], [0.668, 1.593, 19.09], [-2.449, 9.016, 19.075], [-6.097, 9.732, 19.077], [2.756, 4.572, 19.067], [0.773, 3.807, 19.889], [-1.328, 0.864, 19.883], [-0.786, 7.52, 19.882], [-4.429, 8.244, 19.877], [-8.1, 8.997, 19.878], [-2.866, 4.534, 19.868], [-6.533, 5.302, 19.886], [-10.187, 6.03, 19.881], [-3.016, 2.368, 21.358], [-0.927, 5.327, 21.376], [-4.582, 6.052, 21.38], [-8.248, 6.798, 21.388], [0.624, 1.632, 21.387], [-2.501, 9.024, 21.378], [-6.16, 9.756, 21.379], [2.715, 4.587, 21.372], [-2.912, 4.564, 22.158], [-0.83, 7.538, 22.17], [-4.493, 8.265, 22.165], [-8.15, 9.006, 22.172], [0.732, 3.837, 22.183], [-6.578, 5.319, 22.179], [-10.237, 6.049, 22.176], [-1.366, 0.884, 22.178], [0.822, 6.047, 22.982], [-1.261, 3.083, 22.979], [-4.908, 3.834, 22.966], [-8.569, 4.564, 22.953], [-8.053, 11.208, 22.972], [-2.816, 6.778, 22.94], [-6.483, 7.523, 22.966], [-10.14, 8.25, 22.976], [-2.956, 4.578, 24.447], [-0.886, 7.564, 24.457], [-4.556, 8.284, 24.454], [-8.206, 9.018, 24.462], [0.675, 3.858, 24.472], [-6.632, 5.334, 24.46], [-10.292, 6.074, 24.469], [-1.409, 0.907, 24.473], [-2.886, 6.793, 25.227], [-4.958, 3.862, 25.273], [-8.627, 4.591, 25.25], [-8.107, 11.226, 25.265], [0.762, 6.088, 25.281], [-6.549, 7.534, 25.266], [-10.195, 8.27, 25.282], [-1.307, 3.108, 25.295]]}}], "notes_on_the_results": {"notes": ["at electron barriers under 0.19 eV the Fermi level is inside r²SCAN's own conduction band, whose electrons may hold the barrier up"]}, "run_times": ["structure search with the learned potential PET-MAD, 2 runs (162 to 225 atoms): 1,164 to 1,167 s each on 16 vCPUs (AMD EPYC).", "r²SCAN relaxation in our DFT code (162 atoms): 277 s on 16 vCPUs (Intel Xeon).", "r²SCAN single point in our DFT code (162 atoms): 677 s on 60 vCPUs (Intel Xeon).", "r²SCAN relaxation in our DFT code (225 atoms): 200 s on 60 vCPUs (AMD EPYC).", "r²SCAN single point in our DFT code (225 atoms): 249 s on 60 vCPUs (AMD EPYC)."]}